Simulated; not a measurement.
{"formula": "ScRuIn5", "space_group": "P4/mmm", "property": "orbital make-up of the electronic states", "method": {"name": "r²SCAN, with Löwdin's projections of the states", "program": "our DFT code", "known_error": "In our tests on 61 crystals, our DFT code and VASP agreed within 0.05 eV on a centre and 1 point on a share nine times in ten, but another choice of orbitals often changes a share by 10 to 60% of itself, and typically moves a centre by 0.1 eV, or by 0.3 for an early metal's d and 0.7 for a metal's p."}, "notes": ["Our DFT code projects the states on free atoms' orbitals, made orthogonal by Löwdin's method, and our own script averages over energy, so counts and shares are approximate.", "A shell's centre is the mean energy of the middle 80% of its filled states, over all its element's atoms, and its marks are the means around their 10% and 90% points. Its count includes its share of the bonds, so a formally empty shell has one too.", "Energies are from the Fermi level, and states are counted down to −12 eV, or −17 for Sc 3d, In 5s and In 5p. A shell may have gaps between its marks, so its centre is a mean and needn't be a level. Weight in a distant band can pull a mark far out, and the centre too.", "Densities of states are of both spins, and are converged to about 5%, except beside narrow peaks and in dips. Those at the Fermi level are averaged over about 0.1 eV, so beside a steep edge they take in its tail.", "The rest of the states lies in shells that aren't named, such as most elements' outer s, or in no orbital, as between the atoms. Most metals' empty p shells aren't projected on, so their neighbours' counts and shares take in part of that weight.", "The d shell of Sc is wide enough to take in part of the neighbours' states, so its weight in the filled states and at the Fermi level can be too high.", "These states are calculated without spin–orbit coupling, which would split In 5p."], "values": {"filled_shells": {"Sc 3d": {"electrons_per_atom": 2.0, "centre_eV": -1.76, "lower_mark_eV": -5.3, "upper_mark_eV": -0.3}, "Ru 4d": {"electrons_per_atom": 7.6, "centre_eV": -1.9, "lower_mark_eV": -3.9, "upper_mark_eV": -0.7}, "In 5s": {"electrons_per_atom": 1.1, "centre_eV": -5.89, "lower_mark_eV": -8.8, "upper_mark_eV": -2.5}, "In 5p": {"electrons_per_atom": 2.0, "centre_eV": -3.43, "lower_mark_eV": -7.6, "upper_mark_eV": -0.8}}, "states_at_the_fermi_level_per_eV_per_atom": 0.42, "mean_states_per_eV_per_atom_in_ranges_from_the_fermi_level": {"−1.5 to 0 eV": 0.64, "−0.3 to 0 eV": 0.45, "0 to 0.3 eV": 0.39, "0 to 1.5 eV": 0.47}, "shares_at_the_fermi_level_percent": {"In 5p": 39, "Ru 4d": 30, "Sc 3d": 21, "In 5s": 7, "the rest": 3}, "states_at_the_fermi_level_per_eV_per_atom_of_its_element": {"Sc 3d": 0.61, "Ru 4d": 0.87, "In 5s": 0.042, "In 5p": 0.23}}, "structure": {"cell": {"a": 4.563, "c": 7.348}, "sites": [["Sc", "1a", 0, 0, 0], ["Ru", "1b", 0, 0, 0.5], ["In", "1c", 0.5, 0.5, 0], ["In", "4i", 0, 0.5, 0.2969]], "relaxed_in": "r²SCAN", "starting_structure": "a calculated one from the Alexandria database"}, "ground_state": {"method": "r²SCAN", "program": "our DFT code", "energy_above_hull_meV_per_atom": 24, "magnetic_order": "none"}, "notes_on_the_results": {"notes": ["Within 1.5 eV of the Fermi level the density of states, per eV and atom and averaged over about 0.1 eV, is highest (1.04) at −1.05 eV. It stays above half of that from −1.58 to −0.78 eV, which reaches beyond those 1.5 eV. Within 1.5 eV of the Fermi level it is lowest (0.33) at +0.50 eV."]}, "run_times": {"this_property": ["Our DFT code, r²SCAN single point with density of states (7 atoms, 320 k-points, 2,025-point k-mesh for the density of states): 39 s on 4 vCPUs (AMD EPYC)."]}}